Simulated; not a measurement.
{"formula": "NiCl2·6H2O", "space_group": "C2/m", "property": "band gap", "method": {"name": "HSE06, without phonons or spin–orbit coupling", "program": "dft", "known_error": "In our tests on 44 magnetic insulators of 3d metals, HSE06 missed the measured gap, mostly an edge of absorption, by 0.7 eV on average, and was usually too wide."}, "notes": ["Whether the gap is direct is judged in the zone of the magnetic cell, which is twice as large as the crystal's primitive cell and folds its bands.", "Excitations within a partly filled d shell can absorb light far below this gap.", "The remaining notes are on the crystal's structure and ground state.", "r²SCAN+U+rVV10 can choose the wrong magnetic order, or give one to a crystal that really has none."], "values": {"band_gap_eV": 5.41, "gap_type": "indirect", "least_direct_gap_eV": 5.47, "sizes_of_the_largest_moments_within_atomic_spheres_μB": {"Ni": 1.72}}, "structure": {"cell": {"a": 10.215, "b": 6.965, "c": 6.415, "beta": 123.3}, "sites": [["Ni", "2a", 0, 0, 0], ["O", "4i", 0.2881, 0, 0.7079], ["O", "8j", 0.0353, 0.2012, 0.2612], ["H", "4i", 0.185, 0, 0.5531], ["H", "4i", 0.2716, 0, 0.8448], ["H", "8j", 0.0574, 0.2656, 0.7648], ["H", "8j", 0.1066, 0.3063, 0.2813], ["Cl", "4i", 0.277, 0, 0.1794]], "relaxed_in": "r²SCAN+U+rVV10 (U = 2.4 eV on Ni)", "starting_structure": "a measured one from the Crystallography Open Database"}, "ground_state": {"method": "r²SCAN+U+rVV10", "program": "dft", "energy_above_hull_meV_per_atom": 0, "band_gap_eV": 4.3, "magnetic_order": "antiferromagnetic"}, "run_times": {"this_property": ["HSE06 single point with band energies (42 atoms, 18 k-points, bands at 5 k-points, spin-polarised): 39 s on 16 vCPUs (AMD EPYC)."]}}